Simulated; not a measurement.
{"formula": "ZnSiN2", "space_group": "Pna2_1", "property": "vacancy", "of": {"defect": "N vacancy", "site": ["N", "4a", 0.0555, 0.5988, 0.3468], "charge": 0}, "method": {"name": "r²SCAN supercell, relaxed in a fixed cell", "program": "dft", "known_error": "In 25 pure metals the vacancy's energy was 0.3 eV from the measured one on average and up to 1.1 eV off, and five vacancies other than O's in compounds with a gap were 0.2 to 1.1 eV too low; no alloy or metallic compound was checked, and of magnetic compounds only two oxides, whose O vacancies were 0.3 and 0.9 eV too high."}, "notes": ["It is in a supercell of 128 atoms that repeats every 11.8 Å.", "In the compound the chemical potential of N is at most its element's, and wherever it is lower, the vacancy costs less by as much.", "Only the neutral defect was calculated, though in a crystal with a gap a charged one may cost less.", "An element's sites are numbered in the order in which the structure lists them.", "The remaining notes are on the crystal's structure and ground state.", "The gap in r²SCAN is typically 20 to 30% too narrow, by our tests."], "structure": {"cell": {"a": 5.235, "b": 6.254, "c": 5.022}, "sites": [["Zn", "4a", 0.0837, 0.1245, 0], ["Si", "4a", 0.0727, 0.6251, 0.0009], ["N", "4a", 0.0555, 0.5988, 0.3468], ["N", "4a", 0.1077, 0.1519, 0.4055]], "relaxed_in": "r²SCAN", "starting_structure": "a calculated one from the Materials Project"}, "values": {"formation_energy_with_its_atom_put_in_its_element_eV": 5.37, "the_same_with_no_atom_moved_eV": 5.78, "element_as": "N₂ molecules", "change_of_net_moment_muB": 1.0}, "ground_state": {"method": "r²SCAN", "program": "dft", "energy_above_hull_meV_per_atom": 0, "magnetic_order": "none"}, "notes_on_the_results": {"notes": ["Of the sites that DFT relaxed, the cheapest is N1.", "Relaxing moves the nearest atoms: 2 Si by 0.04 Å outwards on average; 2 Zn by 0.20 Å inwards on average.", "The crystal's gap in r²SCAN is 3.87 eV, and the vacancy leaves 1.0 electrons in it, about 2.6 eV above the valence band. Further filled levels lie up to about 0.2 eV above the valence band.", "A learned potential (PET-OMat) gave DFT its first guesses, and found no other low minimum by pushing the atoms around this vacancy. Also relaxed: N2, 0.11 eV higher (its largest move is Zn's 0.20 Å and its highest filled level lies about 2.6 eV above the valence band)."]}, "run_times": {"this_property": ["The learned potential PET-OMat, relaxations of a supercell with a vacancy (127 atoms, 2 defect positions): 91 s on 16 vCPUs (Intel Xeon).", "r²SCAN relaxation in a fixed cell, 5 runs (4 k-points): from 2.6 min (128 atoms, 4 steps) to 26 min (127 atoms, spin-polarised, 14 steps) on 16 vCPUs, summing to 56 min.", "r²SCAN single point, 8 runs (127 atoms, spin-polarised): from 74 s (4 k-points) to 9.7 min (16 k-points) on 16 vCPUs, summing to 29 min.", "r²SCAN single point, 2 runs (16 atoms): 4 s (32 k-points) and 8 s (128 k-points) on 4 vCPUs (AMD EPYC).", "Together these used 23 vCPU-hours.", "Its runs, timed or not, include those on the perfect crystal, but not any shared ones behind its element's energy."]}}